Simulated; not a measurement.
{"formula": "C9H6OS", "space_group": "Pc", "property": "refractive index and optical absorption", "method": {"name": "r²SCAN+rVV10 by independent particles, moved to HSE06's gap, without excitons, local fields, phonons or spin–orbit coupling", "program": "dft", "known_error": "In our tests on three crystals of molecules or rare-gas atoms the refractive index was 6 to 9% too high, partly because their relaxed cells are denser than the measured ones."}, "notes": ["Local fields, which are strong in a molecule or a molecular ion, would lower the index most along its bonds, and can halve the birefringence, though they hardly changed a carbonate's.", "The onsets rest on HSE06's gap, which is too narrow in such crystals, and leave out excitons, which lower a real edge and so take back much of that error, or reverse it. In our two tests, that gap lay 0.3 and 0.4 eV above the measured edge of absorption.", "The remaining notes are on the crystal's structure and ground state.", "In a crystal of molecules, the gap in r²SCAN+rVV10 was typically 35 to 45% narrower than by G₀W₀ in our tests."], "values": {"refractive_index_at_long_wavelengths": 1.97, "electronic_permittivity": 3.89, "refractive_index_at_589_nm": 2.08, "refractive_index_at_589_nm_by_polarisation": {"at 27° from a": 1.65, "at 32° from c": 2.12, "along b": 2.41}, "birefringence_at_long_wavelengths": 0.622, "birefringence_at_589_nm": 0.755, "abbe_number": 11, "onset_of_direct_absorption_at_1_per_μm_eV": 3.53, "onset_above_band_gap_eV": 0.0, "onset_of_direct_absorption_at_10_per_μm_eV": 3.66, "direct_absorption_at_589_nm_per_μm": 0, "efficiency_of_an_ideal_solar_cell_0.5_μm_thick_by_direct_absorption_percent": 1.1}, "structure": {"cell": {"a": 3.736, "b": 8.411, "c": 11.207, "beta": 94.91}, "sites": [["C", "2a", 0, 0.0178, 0], ["C", "2a", 0.1516, 0.0261, 0.1221], ["C", "2a", 0.2244, 0.301, 0.5269], ["C", "2a", 0.2637, 0.4576, 0.4891], ["C", "2a", 0.3121, 0.0954, 0.6858], ["C", "2a", 0.3527, 0.2544, 0.6436], ["C", "2a", 0.4318, 0.4317, 0.0662], ["C", "2a", 0.5218, 0.3695, 0.7203], ["C", "2a", 0.5596, 0.4757, 0.1823], ["H", "2a", 0.1298, 0.1421, 0.1633], ["H", "2a", 0.1628, 0.4923, 0.3993], ["H", "2a", 0.4199, 0.0729, 0.7774], ["H", "2a", 0.4682, 0.3115, 0.0348], ["H", "2a", 0.6234, 0.3322, 0.8095], ["H", "2a", 0.6904, 0.3881, 0.2423], ["O", "2a", 0.8565, 0.1286, 0.9431], ["S", "2a", 0.0204, 0.1678, 0.4238]], "relaxed_in": "r²SCAN+rVV10", "starting_structure": "a measured one from the Crystallography Open Database"}, "ground_state": {"method": "r²SCAN+rVV10", "program": "dft", "energy_above_hull_meV_per_atom": 196, "magnetic_order": "none"}, "notes_on_the_results": {"notes": ["Every transition is moved up by 0.66 eV, which makes the least direct gap 3.53 eV, as in HSE06. That is also its band gap.", "The transition across r²SCAN+rVV10's least direct gap, at Γ, is weak: its Kane energy 2|p|²/m is 0.89 eV, as a mean over polarisations. The first transition at that point whose mean Kane energy is 1 eV or more lies 0.14 eV higher.", "Some polarisation reaches 1 per μm at 3.53 eV, and at 3.66 eV all of them do, a spread of 0.12 eV. The first polarisation lies at 41° from a and the last at 38° from c, 88° apart.", "Up to 11 eV, the mean ε₂, smoothed by 0.1 eV, has 5 peaks, of which the lowest in energy and the most prominent are 7.8 at 3.8 eV, 6.7 at 5.2 eV, 2.6 at 7.3 eV and 2.2 at 9.8 eV.", "The remaining notes are on the crystal's structure and ground state.", "Its volume ends 6% smaller than in the measured structure from which it began. The calculation leaves out thermal and zero-point expansion."]}, "run_times": {"this_property": ["HSE06 single point with band energies (34 atoms, 24 k-points, bands at 5 k-points): 19 s on 16 vCPUs (AMD EPYC).", "r²SCAN+rVV10 single point with independent-particle optics (34 atoms, 48 k-points, 138 bands, k·p interpolation between the k-points): 30 s on 16 vCPUs (AMD EPYC).", "r²SCAN+rVV10 single point with independent-particle optics (34 atoms, 48 k-points, 1 k-point for the optics, 49 empty bands): 21 s on 16 vCPUs (AMD EPYC).", "Together these used 19 vCPU-minutes."]}}